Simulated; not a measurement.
{"compound": "Sn(C9H18NO)(hmds)", "formula": "C15H36N2OSi2Sn", "g_per_mol": 435.3, "ligands_with_charges_guessed_from_their_bond_lengths": {"C9H18NO": "CC(C)(C)N=C([O-])C(C)(C)C, bound by 1 N and 1 O", "hmds": "C[Si](C)(C)[N-][Si](C)(C)C, bound by 1 N"}, "crystal": "The start is a measured structure (at 123 K, Álvarez-Rodríguez et al., 2013, doi:10.1021/om400476c; COD 4089556). As it's used here, it's in P2_1/c and is made of molecules, with 4 C15H36N2OSi2Sn in a primitive cell.", "method": "Plane-wave PAW DFT in VASP 6.6.1, at 520 eV, without spin–orbit coupling. rev-vdW-DF2 relaxed the crystal, with its cell and in its starting symmetry unless a mode at Γ proved clearly unstable, and the free molecule. r²SCAN-D4, r²SCAN+rVV10 and, in all but the dearest crystals, PBE0-D4 are single points on those structures. The compound is taken to stay this crystal and to evaporate whole: melting, other crystal forms, the loss of a ligand and decomposition weren't calculated, so a value doesn't show that it can be sublimed. Each molecule is in a cube that keeps it over 9 Å from its images, with a dipole correction. The crystal's k-mesh is 2×1×1 for its energies, in a primitive cell of 8.9×14.7×16.3 Å, and repeats over at least 10.5 Å for its relaxation. PBE0's exact exchange is cut off at 7 Å in both phases. No larger or smaller molecule was tried in the vapour. Its vibrations weren't calculated, so it has no vapour pressure, and the crystal's stability is untested.", "known_errors": ["In a check against measurements, rev-vdW-DF2 met our marks for enthalpies and temperatures, but missed our mark for changes between like compounds. They're mostly halides, carbonyls, cyclopentadienyls and β-diketonates, with no amide or alkoxide. Some vibrations, single points and gases' shapes were redone after its first scores.", "On 69 measured crystals the enthalpy's mean error was 13% in rev-vdW-DF2, 13% in r²SCAN-D4, 19% in r²SCAN+rVV10 and 11% in PBE0-D4, with biases of +8%, +3%, +17% and +3%. Part of that is the measurements', as two of one compound differ by 13% on average, in the 39 that have several. In rev-vdW-DF2 the change between 92 like pairs was off by 14 kJ/mol (81% of its mean size), with the right sign in 40 of the 53 changes of 10 kJ/mol or more.", "On 29, the kelvins at which a measured pressure is reached were off by 8%, 12%, 8% and 12%, in that order of methods, and the pressures by a mean 1.0, 1.6, 1.0 and 1.7 powers of ten. For the 16 metal-organics, hypothetical packings included, log10 of the calculated pressure over the measured one averaged +1.2, +1.9, +0.1 and +2.4, and 9 M(acac)3's entropies of sublimation were 12 to 20% too high, which r²SCAN+rVV10's high enthalpies offset.", "Hypothetical packings were off by 24% in 25 enthalpies and 15% in 6 temperatures, in rev-vdW-DF2. The worst temperature, ZrBr4's, was off by -44%.", "A second DFT program, our DFT code, repeated 44 early crystals' static energies on the same structures. It differed by a mean 1.5% in r²SCAN+rVV10, but was always lower in rev-vdW-DF2: by 4 to 7% for compounds with carbon, and by up to 18% for halides.", "In small crystals, 680 eV (six tested) or finer grids (five) moved the static energies by 0.6% at most. Another 3 Å on the least vacuum and the mesh's least repeat (eleven) moved them by up to 0.3%, or 2% in SbI3. A larger cell for the vibrations moved six crystals' entropies by up to 1.6%, and their lowest optical modes by up to 7%, but in 39 whose first cell had forces of over 0.04 eV/Å it moved the entropy by up to 6%, and in 17 of those a low mode by 10 to 58%. ", "For a random 30 early molecules of over 35 atoms, a longer search of the gas's shapes, from another seed, gained at most 0.6 kJ/mol (0.3% of the static energy). "], "spin": {"net_unpaired_electrons": "0", "about": "No other spin of the crystal's own molecule was calculated."}, "sublimation": [{"change": "Sn(C9H18NO)(hmds), crystal → Sn(C9H18NO)(hmds), gas", "static_energy_kJ_per_mol": {"rev-vdW-DF2": 122.1, "r²SCAN-D4": 106.6, "r²SCAN+rVV10": 122.4, "PBE0-D4": 107.2, "range": "15.8 kJ/mol, 14% of their mean size"}, "enthalpy_at_298_K_kJ_per_mol_guessed_as_2RT_less": {"rev-vdW-DF2": 117.2, "r²SCAN-D4": 101.7, "r²SCAN+rVV10": 117.5, "PBE0-D4": 102.3, "range": "15.8 kJ/mol, 14% of their mean size"}}], "parts_of_the_first_static_energy_kJ_per_mol": {"parting_the_rigid_molecules_in_rev-vdW-DF2": 129.7, "their_relaxing_in_the_gas_in_rev-vdW-DF2": -7.5, "the_D4_term_of_r²SCAN-D4": 78.1, "the_D4_term_of_PBE0-D4": 125.6}, "in_rev-vdW-DF2": {"mean_bonds_Å": {"measured": {"Sn–O": 2.177, "Sn–N": 2.197}, "relaxed_crystal": {"Sn–O": 2.227, "Sn–N": 2.234}, "gas": {"Sn–O": 2.204, "Sn–N": 2.216}}, "crystal": {"density_g_per_cm3": 1.363, "short_contacts_between_molecules_Å": {"H···H": 2.1, "C···H": 2.81, "Si···H": 3.4, "Sn···O": 3.02}, "space_group": "P2_1/c", "hall_symbol": "-P 2ybc", "cell_Å_and_degrees": [8.917, 14.699, 17.753, 90.0, 114.199, 90.0], "fractional_sites": "Sn 0.2779 0.0736 0.9827; Si 0.4839 0.2530 0.9422; Si 0.2819 0.2828 0.0434; O 0.4045 0.0179 0.9075; N 0.1446 0.0568 0.8405; N 0.3574 0.2123 0.9881; C 0.2722 0.0155 0.8369; C 0.4783 0.9665 0.7826; C 0.2538 0.8612 0.7778; C 0.1948 0.9946 0.6801; C 0.8935 0.1140 0.8407; C 0.9494 0.1411 0.7170; C 0.8765 0.9825 0.7500; C 0.2961 0.9612 0.7683; C 0.9699 0.0714 0.7852; C 0.6820 0.1873 0.9759; C 0.5488 0.3759 0.9695; C 0.3790 0.2494 0.8259; C 0.1615 0.2161 0.0913; C 0.4530 0.3429 0.1313; C 0.1336 0.3703 0.9748; H 0.4950 0.9307 0.7320; H 0.5589 0.9349 0.8414; H 0.5185 0.0375 0.7836; H 0.1237 0.8527 0.7665; H 0.3305 0.8364 0.8404; H 0.2786 0.8185 0.7330; H 0.2306 0.9550 0.6374; H 0.2200 0.0666 0.6731; H 0.0622 0.9855 0.6600; H 0.9003 0.0669 0.8904; H 0.9583 0.1776 0.8688; H 0.7630 0.1304 0.8043; H 0.0196 0.2032 0.7445; H 0.8187 0.1597 0.6849; H 0.9903 0.1152 0.6707; H 0.9171 0.9485 0.7065; H 0.7442 0.9971 0.7168; H 0.8922 0.9347 0.8006; H 0.7640 0.2199 0.9511; H 0.6607 0.1166 0.9534; H 0.7479 0.1858 0.0438; H 0.4456 0.4240 0.9535; H 0.6200 0.3961 0.9338; H 0.6299 0.3851 0.0353; H 0.3371 0.1804 0.8028; H 0.4636 0.2726 0.7986; H 0.2704 0.2944 0.8025; H 0.0550 0.1790 0.0462; H 0.1125 0.2653 0.1225; H 0.2382 0.1676 0.1386; H 0.5699 0.3066 0.1470; H 0.4282 0.3435 0.1872; H 0.4699 0.4138 0.1162; H 0.1934 0.4186 0.9483; H 0.0326 0.3367 0.9232; H 0.0780 0.4104 0.0095"}, "gas": {"Sn(C9H18NO)(hmds)": {"search": "The learned potential OrbMol-v2 relaxed 40 shaken starts, with any groups turned, and no other isomer tried. DFT relaxed the shape that it has in the crystal's start, and the potential's lowest. They ended within 0.3 kJ/mol.", "ligand_atoms_at_bonding_distance": "Sn has 2 N and 1 O", "dipole_D": 3.45, "structure_Å": "Sn -0.768 -0.099 1.206; Si -1.297 0.642 -2.058; Si -1.971 -2.170 -1.007; O 0.167 1.845 0.753; N 1.498 0.092 0.808; N -1.406 -0.539 -0.772; C 1.406 1.407 0.726; C 1.790 3.802 0.098; C 2.852 2.840 2.149; C 3.699 2.248 -0.165; C 1.882 -2.236 1.202; C 3.187 -1.101 -0.571; C 3.652 -0.648 1.897; C 2.455 2.540 0.686; C 2.578 -0.912 0.830; C -2.024 2.294 -1.522; C -2.274 0.135 -3.595; C 0.483 0.879 -2.643; C -2.000 -3.116 0.634; C -3.736 -2.283 -1.662; C -0.827 -3.123 -2.168; H 2.535 4.613 0.068; H 0.935 4.127 0.702; H 1.434 3.623 -0.928; H 3.366 1.993 2.623; H 1.961 3.085 2.746; H 3.529 3.709 2.171; H 4.331 3.150 -0.178; H 3.424 2.020 -1.206; H 4.313 1.428 0.222; H 1.411 -2.167 2.196; H 1.110 -2.483 0.457; H 2.609 -3.061 1.223; H 2.390 -1.324 -1.296; H 3.892 -1.947 -0.560; H 3.726 -0.213 -0.920; H 4.266 0.234 1.682; H 4.328 -1.515 1.960; H 3.181 -0.510 2.883; H -3.078 2.167 -1.223; H -2.001 3.011 -2.360; H -1.474 2.738 -0.680; H -1.984 -0.844 -4.006; H -2.081 0.888 -4.378; H -3.359 0.123 -3.412; H 1.152 1.191 -1.829; H 0.530 1.644 -3.437; H 0.881 -0.061 -3.060; H -1.023 -3.198 1.136; H -2.334 -4.145 0.419; H -2.716 -2.688 1.354; H -4.410 -1.631 -1.082; H -4.103 -3.318 -1.562; H -3.823 -2.001 -2.721; H 0.196 -3.178 -1.759; H -1.184 -4.156 -2.318; H -0.759 -2.648 -3.160"}}}, "run_times": ["r²SCAN single point on a molecule, to choose its spin, in VASP (57 atoms): 70 s on 16 vCPUs (Intel Xeon).", "rev-vdW-DF2 relaxation of a crystal and its cell in VASP (228 atoms): 1,736 s on 32 vCPUs (AMD EPYC).", "single points on a crystal, up to r²SCAN+rVV10, in VASP (228 atoms): 692 s on 32 vCPUs (AMD EPYC).", "single points on a crystal, up to PBE0, in VASP (228 atoms): 2,186 s on 32 vCPUs (AMD EPYC).", "rev-vdW-DF2 single point on a molecule in its crystal's shape, in VASP (57 atoms): 182 s on 16 vCPUs (AMD EPYC).", "a search of a molecule's shapes, with the learned potential OrbMol-v2 (57 atoms): 164 s on 8 vCPUs (Intel Xeon).", "rev-vdW-DF2 relaxation of a molecule in VASP, 2 runs (57 atoms): 1,064 to 1,283 s each on 16 vCPUs (AMD EPYC).", "single points on a molecule, up to r²SCAN+rVV10, in VASP (57 atoms): 540 s on 16 vCPUs (Intel Xeon).", "single points on a molecule, up to PBE0, in VASP (57 atoms): 628 s on 16 vCPUs (AMD EPYC)."]}